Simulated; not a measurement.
{"formula": "MnPd3Au2", "space_group": "Cmmm", "property": "magnetic ground state among collinear orders", "method": {"name": "r²SCAN", "program": "dft", "known_error": "On metals of V to Ni other than oxides and halides in our tests, it told rightly whether a magnet has a net moment or is an antiferromagnet in 82 of 96, made strong magnets' net moments 14% too large on average, and gave moments to 13 of 22 that have no magnetic order. Its competing phases and elements may have used any of our builds. Put on one zero, their energies agreed within 0.13 meV per atom in nine of ten, but about one magnetic run in fifty ended in another state."}, "notes": ["The moments are spins alone, and a site's is that within a sphere whose radius is about 0.4 of its atom's shortest bond.", "A label such as Pd1 counts that element's sites, in the structure's order.", "The values with spin–orbit coupling rest on a further run, with no atom moved and the spins started along c. All the others leave it out.", "Plain r²SCAN's moments in the antiferromagnetic metals that we tested were about right where the measured ones are large, but 1 to 2 μB too high where those are about 2 μB or less. Plain r²SCAN also gives moments, small or large, to many metals that have no magnetic order."], "caution": "Some of these results are doubtful; see the notes after them.", "structure": {"cell": {"a": 4.094, "b": 12.265, "c": 7.521}, "sites": [["Mn", "4i", 0, 0.1631, 0], ["Pd", "4k", 0, 0, 0.2455], ["Pd", "8n", 0, 0.3298, 0.2346], ["Au", "2b", 0.5, 0, 0], ["Au", "2c", 0.5, 0, 0.5], ["Au", "4j", 0, 0.168, 0.5]], "relaxed_in": "r²SCAN", "starting_structure": "a calculated one from the Alexandria database"}, "values": {"magnetic_order": "antiferromagnetic", "kind_of_order_is_decided_in_this_method": true, "net_moment_μB_per_formula_unit": 0.0, "site_moments_μB": {"Mn": [4.18, -4.18], "Pd1": [0.08, -0.08], "Au1": [0.06, -0.06]}, "with_spin_orbit": {"sizes_of_spin_moments_μB": {"Mn": 4.18}}, "without_it_on_the_same_k_points": {"sizes_of_spin_moments_μB": {"Mn": 4.18}}, "list_of_orders": [{"order": "the ground state's order (spins opposed in all of the Mn–Mn pairs at 3.00 Å, none at 3.94 Å and all at 7.53 Å)", "energy_meV_per_magnetic_atom": -58}, {"order": "spins opposed in all of the Mn–Mn pairs at 3.00 Å, all at 3.94 Å and none at 7.53 Å", "energy_meV_per_magnetic_atom": -47}, {"order": "spins opposed in all of the Mn–Mn pairs at 3.00 Å, all at 3.94 Å and all at 7.53 Å", "energy_meV_per_magnetic_atom": -46}, {"order": "spins opposed in all of the Mn–Mn pairs at 3.00 Å, none at 3.94 Å and none at 7.53 Å", "energy_meV_per_magnetic_atom": -22}, {"order": "parallel spins", "energy_meV_per_magnetic_atom": 0}]}, "ground_state": {"method": "r²SCAN", "program": "dft", "energy_above_hull_meV_per_atom": 18}, "notes_on_the_results": {"notes": ["By their coarse meshes of k-points, the list's energies can be several meV off.", "The crystal lies 18 meV per atom above another structure of this formula, one built by analogy with a form of TiPd₃Au₂, in space group Cmmm too but with its atoms arranged differently.", "Spins are opposed in all of the Mn–Mn pairs at 2.96 Å and in none at 4.00 Å.", "This is the lowest state found from 12 collinear starts. The list's distances and energies, per Mn, are from rougher runs with fewer k-points, on the structure relaxed from parallel spins. With the two compared states relaxed and with the full k-points, this state lies 66 meV per Mn below parallel spins. The list leaves out further states, from −19.9 up."]}}